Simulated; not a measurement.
{"formula": "Bi3O5", "space_group": "C2/m", "property": "electric field gradients and quadrupole couplings", "method": {"name": "r²SCAN", "program": "dft", "known_error": "In our tests on 74 crystals, 83 quadrupole couplings of various elements lay typically 10% from the measured ones, and within 25% four times in five, though small ones can be far off."}, "notes": ["The gradients are for atoms at rest. Vzz is the tensor's principal value of largest size. A coupling is the size of eQVzz/h, for the isotope's tabulated quadrupole moment Q (Stone, IAEA, INDC(NDS)-0833, 2021, and for Bi arXiv:2503.19488). A site's number counts its element's sites in the structure's order. The gradients are calculated with harder PAW data than usual, which can change the gradients at elements other than Bi by about a tenth.", "Spin–orbit coupling is left out, which can move the gradients at and beside Bi. In our tests it moved some heavy elements' by next to nothing, and Bi's in Bi₂Se₃ by over half."], "caution": "Some of these results are doubtful; see the notes after them.", "values": {"sites": {"Bi1": {"Vzz_1e21_V_per_m2": 24.9, "asymmetry": 0.94, "Vzz_axis": "along b", "isotope": "209Bi", "quadrupole_coupling_size_MHz": 254, "highest_NQR_line_MHz": 39.2}, "Bi2": {"Vzz_1e21_V_per_m2": -48.6, "asymmetry": 0.44, "Vzz_axis": "at 42° to its shortest bond (to O)", "isotope": "209Bi", "quadrupole_coupling_size_MHz": 496, "highest_NQR_line_MHz": 81.4}, "O1": {"Vzz_1e21_V_per_m2": 17.2, "asymmetry": 0.19, "isotope": "17O", "quadrupole_coupling_size_MHz": 10.7, "highest_NQR_line_MHz": 3.18}, "O2": {"Vzz_1e21_V_per_m2": -4.78, "asymmetry": 0.68, "isotope": "17O", "quadrupole_coupling_size_MHz": 2.96, "highest_NQR_line_MHz": 0.825}}}, "structure": {"cell": {"a": 11.668, "b": 5.617, "c": 4.215, "beta": 110.04}, "sites": [["Bi", "2a", 0, 0, 0], ["Bi", "4i", 0.3188, 0, 0.2758], ["O", "2c", 0, 0, 0.5], ["O", "8j", 0.1646, 0.2492, 0.1489]], "relaxed_in": "r²SCAN", "starting_structure": "a calculated one from the Materials Project"}, "ground_state": {"method": "r²SCAN", "program": "dft", "energy_above_hull_meV_per_atom": 70, "magnetic_order": "none"}, "notes_on_the_results": {"notes": ["By Löwdin's projections, Bi1's p orbital along the axis of Vzz holds 0.55 electrons, and the two across it 0.55 each on average; Bi2's p orbital along the axis of Vzz holds 0.66 electrons, and the two across it 0.52 each on average. These counts move charge from anions to cations, so they compare only between sites with like neighbours, and to about 0.03 electron. In our tests an imbalance of under 0.2 electron followed the gradient poorly.", "At O1 and O2, a coarser mesh of k-points may change the gradient by up to a quarter, or by 0.04 × 10²¹ V/m² where it is small.", "Where the asymmetry is near 1, Vzz's sign and axis say little.", "The remaining notes are on the crystal's structure and ground state.", "The crystal's relaxation began in space group C2/c with 16 atoms in the primitive cell, and ended within 0.03 Å of the higher symmetry of space group C2/m.", "By the formula's charges, its Bi has a partly filled s shell, so in the real crystal those ions may split into two valences and open a gap. In our tests BaBiO₃, SrBiO₃ and BiO₂ were metals with one Bi site, but had gaps in lower forms with two."]}, "run_times": {"this_property": ["r²SCAN single point with electric field gradients, 2 runs (8 atoms, 800 eV cutoff): 24 s (1,536 k-points) and 33 s (3,072 k-points) on 16 vCPUs (AMD EPYC).", "r²SCAN single point (8 atoms, 720 k-points): 7 s on 16 vCPUs (AMD EPYC).", "Together these used 17 vCPU-minutes."]}}